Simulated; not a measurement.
{"formula": "PtInTe", "space_group": "Pca2_1", "property": "band gap", "method": {"name": "HSE06, without phonons or spin–orbit coupling", "program": "dft", "known_error": "In our tests HSE06 closed several narrow gaps, of up to 0.3 eV, and an optical one of 0.75 eV. A zero can also be false where the real crystal has a lower symmetry."}, "notes": ["The calculation keeps the crystal's symmetry, so it could miss a gap that needs orbitals or charges to order, or atoms to pair."], "caution": "The crystal's structure or ground state is in some doubt; see the notes after the results.", "structure": {"cell": {"a": 6.737, "b": 6.259, "c": 6.703}, "sites": [["Pt", "4a", 0.0086, 0.2401, 0], ["In", "4a", 0.1516, 0.6304, 0.1417], ["Te", "4a", 0.1241, 0.1412, 0.3704]], "relaxed_in": "r²SCAN", "starting_structure": "a calculated one from the Alexandria database"}, "values": {"band_gap_eV": 0.0, "band_gap_with_spin_orbit_eV": null}, "ground_state": {"method": "r²SCAN", "program": "dft", "energy_above_hull_meV_per_atom": 110, "band_gap_eV": 0.0, "band_gap_with_spin_orbit_eV": 0.0, "magnetic_order": "none"}, "notes_on_the_results": {"notes": ["HSE06 with spin–orbit coupling wasn't run, since so plain a metal would have no gap with it either.", "The remaining notes are on the crystal's structure and ground state.", "The crystal lies 110 meV per atom above another structure of this formula, one built by analogy in space group Pbca."]}, "run_times": {"this_property": ["HSE06 single point with band energies (12 atoms, 54 k-points, bands at 10 k-points): 67 s on 16 vCPUs (Intel Xeon).", "HSE06 single point (12 atoms, 54 k-points): 50 s on 16 vCPUs (Intel Xeon).", "Together these used 31 vCPU-minutes."]}}